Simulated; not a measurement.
{"material": "amorphous SiO₂/largely crystalline HfO₂ with an oxide layer of 75% Dy and 25% La", "family": "dipole layers between amorphous silica and largely crystalline hafnia", "design": {"dopant": "La", "codopant": "Dy", "share": 75}, "added_cations_1e14_per_cm2": {"Dy": 5.44, "La": 1.81}, "method": "Learned potentials made this structure. NEP89 quenched the two films, and PET-MAD relaxed them, and then, with every mass set to 25 u, melted the middle of the stack at 5000 K, held it at 3200 K for 4.5 ps, cooled it to 1400 K in 9 ps and then to 100 K, and relaxed it. r²SCAN in our DFT code at 500 eV (PAW, Γ point, dipole correction) then relaxed it for up to 12 steps, towards 0.12 eV/Å. Atoms tagged 0 stayed where the potentials put them, and those tagged 2 moved as one body. The undoped stacks' and crystalline oxides' values were calculated beforehand in our DFT code, with the same PAW files. A threshold shift is the vacuum step of a blank, which is the same stack with a layer of HfO₂, less this stack's. The learned potential is poor for open 4f shells, so it melted Y in place of Dy, and only the DFT relaxation tells the two apart. There Dy is trivalent, with its 4f electrons held in the core, so their levels are left out of the gap.", "check_against_measurements": "This method missed its check: for six elements, differences between mean shifts were 0.32 V off, where 0.25 was allowed and predicting no change gives 0.44. That supports a large change's direction, and not its size. The other quantities are unchecked. Measured with Dy alone, in other stacks: about −0.25 V from a 1 nm cap, of which an unknown share reached the interface (Van Elshocht et al., Journal of Vacuum Science and Technology B 27, 209, 2009).", "limits": "There is no silicon channel, gate metal or fixed charge, and the layer was put at the interface by hand. The potentials have no explicit long-range electrostatics. PET-MAD's energies favour large dipoles more than r²SCAN's do, so it probably exaggerates differences between layers. The slab's free faces can set its gap. The melt's height is fixed by an assumed volume for each oxide, which the added thickness mostly repeats.", "note": "This is one small glass. Its step scatters from glass to glass by 0.6 to 1.2 V, depending on the layer, so only the mean of many is a prediction. A state's shares are as our DFT code divides it among the atoms, and another division would give other shares.", "caution": "Some of these results are doubtful; see the notes after them.", "zero_of_the_shifts": "The blank only adds HfO₂ to HfO₂, which should shift nothing, yet its vacuum step lies 0.26 ± 0.05 V from that of the stack with no layer, for an unknown cause. So the zero of these shifts is unsure by about that much, and those from the blank were mostly more negative than the measured ones.", "threshold_shift_of_all_cells_V": {"mean": -0.403, "standard_error": 0.076, "cells": 128, "mean_from_the_stack_with_no_layer": -0.138}, "r2SCAN": {"vacuum_step_hafnia_less_silica_eV": -1.949, "slab_gap_eV": 3.784, "highest_filled_state_shares": {"O": 0.95, "Si": 0.01, "Hf": 0.03, "La": 0.0, "Dy": 0.01}, "lowest_empty_state_shares": {"O": 0.39, "Si": 0.0, "Hf": 0.61, "La": 0.0, "Dy": 0.0}, "threshold_shift_V": 0.127, "largest_force_left_eV_per_angstrom": 0.05, "dopants": {"Dy": {"effective_coordination_number": 5.14, "oxygen_bond_angstrom": 2.234, "share_of_its_oxygens_on_Si": 0.35, "share_of_its_oxygens_on_Hf": 0.65}, "La": {"effective_coordination_number": 4.79, "oxygen_bond_angstrom": 2.388, "share_of_its_oxygens_on_Si": 0.45, "share_of_its_oxygens_on_Hf": 0.45}}, "Si_O_Si_bridges": 42, "oxygens_on_one_Si": 12, "O_O_bonds": 0}, "structure_from_the_learned_potentials": {"cell_angstrom": [10.5, 10.5, 29.0], "elements": "O O Si O O O O O O Si Si Si Si O O Si O Si O O O Si Si O O Si O O Si O O O O Si O Si Si O O Si O O O O O O O O Si O O O Si O O O O Si Si Si Si O Si Si O O O O O Si O O Hf O O Hf O Hf Hf O O O Hf Hf O O Hf O Hf O Hf O O O Hf O Hf O O O O O Hf O O O O O O O O O O O O O O O O Hf O O Hf Hf O O O Hf O O Hf Hf O O O Hf O O Hf Hf O Hf Hf Hf O La O O O Dy Dy O Dy O Dy O La Dy O O O O Dy O", "tags": "11001001010010001110111011101010100111100110100101100101011000010011101021212121212121112222221211111221222211121111211111121122221122221221212211111111111111111111", "positions_angstrom": [[0.904, 2.419, 10.375], [4.35, 8.65, 9.801], [0.344, 5.976, 6.109], [9.718, 9.804, 5.298], [4.421, 2.813, 10.611], [4.152, 6.838, 7.796], [7.251, 0.693, 5.182], [10.018, 4.638, 10.527], [0.529, 8.757, 7.416], [5.833, 0.146, 12.995], [0.458, 9.596, 8.788], [3.5, 6.407, 6.369], [7.345, 5.161, 13.301], [6.832, 5.11, 6.659], [0.654, 3.058, 7.841], [5.507, 4.121, 6.528], [6.958, 10.392, 9.684], [6.093, 7.166, 15.148], [7.93, 5.579, 9.077], [6.113, 8.684, 7.802], [2.927, 2.13, 8.63], [3.923, 3.373, 9.13], [8.691, 5.499, 10.532], [4.323, 5.068, 5.912], [4.46, 7.292, 15.349], [9.687, 8.54, 10.564], [4.052, 3.825, 13.122], [5.189, 3.599, 8.036], [1.323, 2.052, 8.867], [5.562, 2.706, 5.656], [3.647, 7.208, 11.844], [8.28, 10.356, 7.385], [7.181, 0.637, 12.275], [6.818, 10.139, 8.068], [4.544, 0.043, 5.266], [3.895, 2.563, 12.119], [1.919, 0.278, 12.611], [5.307, 9.293, 12.292], [9.374, 9.305, 9.19], [5.759, 1.071, 5.819], [3.595, 9.379, 7.416], [9.426, 6.993, 10.818], [7.548, 5.231, 11.671], [9.48, 6.137, 7.039], [2.881, 9.781, 11.764], [8.721, 3.647, 7.389], [3.735, 7.748, 5.407], [0.878, 8.638, 10.134], [0.486, 8.895, 5.782], [8.989, 1.377, 10.58], [6.743, 6.395, 16.383], [1.92, 6.02, 6.587], [4.563, 8.34, 8.22], [0.231, 7.714, 16.297], [1.916, 9.595, 5.337], [3.018, 4.66, 9.452], [0.292, 7.362, 5.213], [4.037, 8.694, 11.415], [7.966, 0.18, 10.935], [8.717, 0.44, 5.914], [3.476, 9.358, 5.788], [0.119, 4.393, 5.63], [10.071, 3.192, 6.625], [10.314, 1.804, 11.447], [9.642, 1.796, 5.912], [0.574, 0.648, 8.412], [5.916, 0.323, 14.608], [0.498, 0.346, 11.825], [8.735, 9.355, 11.566], [8.234, 5.179, 7.526], [6.119, 6.204, 13.761], [5.866, 0.78, 7.415], [6.815, 5.848, 22.291], [6.967, 3.23, 19.917], [5.066, 6.962, 22.0], [6.741, 6.929, 18.318], [6.814, 4.475, 23.763], [5.185, 4.342, 19.704], [1.568, 3.184, 23.391], [6.809, 1.903, 16.387], [3.317, 4.475, 23.762], [6.815, 0.441, 20.119], [8.566, 8.435, 23.387], [10.276, 1.753, 18.453], [1.569, 9.69, 21.805], [4.893, 8.022, 18.386], [8.63, 4.418, 19.63], [0.322, 1.882, 16.466], [3.315, 5.848, 22.289], [3.315, 9.725, 23.763], [10.316, 0.602, 22.287], [10.316, 4.478, 23.764], [3.316, 2.034, 23.818], [6.816, 7.284, 23.816], [0.04, 6.901, 18.14], [1.567, 4.439, 21.808], [1.75, 3.653, 16.421], [10.337, 0.364, 20.112], [1.856, 2.786, 18.435], [10.094, 8.406, 19.412], [1.948, 7.782, 18.664], [8.564, 4.44, 21.808], [8.566, 3.184, 23.391], [0.162, 4.221, 15.411], [10.316, 2.036, 23.815], [3.315, 7.284, 23.814], [5.066, 1.713, 22.001], [10.316, 7.287, 23.815], [10.305, 3.148, 19.958], [10.443, 5.692, 20.128], [5.511, 0.162, 17.899], [8.564, 9.689, 21.803], [8.674, 3.071, 18.064], [7.72, 8.73, 17.698], [8.692, 5.998, 18.278], [6.889, 8.333, 20.024], [8.565, 6.964, 22.0], [3.297, 5.186, 20.138], [6.82, 5.679, 20.103], [6.858, 1.853, 18.434], [1.35, 5.269, 17.876], [3.346, 2.4, 16.04], [7.226, 10.117, 16.16], [6.816, 0.599, 22.291], [1.355, 0.028, 17.942], [3.335, 10.413, 19.922], [10.315, 9.728, 23.757], [1.567, 8.434, 23.387], [5.066, 9.686, 21.806], [1.567, 1.716, 22.0], [8.439, 9.559, 19.568], [1.434, 9.454, 19.632], [5.067, 4.437, 21.806], [6.817, 2.034, 23.817], [6.816, 9.725, 23.762], [5.066, 8.432, 23.39], [1.513, 6.003, 12.947], [8.566, 1.715, 22.0], [3.316, 0.599, 22.292], [1.468, 4.354, 19.734], [1.566, 6.964, 21.999], [5.269, 9.523, 19.618], [10.315, 5.85, 22.292], [5.067, 3.183, 23.389], [8.566, 0.553, 18.151], [1.503, 5.85, 10.65], [9.961, 2.566, 12.8], [4.856, 2.62, 18.732], [4.888, 1.471, 12.814], [3.437, 1.226, 17.898], [3.472, 6.642, 17.32], [6.925, 3.704, 13.916], [3.637, 5.942, 13.653], [8.918, 0.129, 15.34], [0.147, 6.148, 14.576], [2.488, 1.818, 12.43], [9.016, 2.667, 14.835], [0.433, 10.097, 15.842], [6.886, 8.545, 14.983], [2.721, 5.246, 15.641], [1.672, 10.325, 14.14], [8.718, 5.598, 13.99], [5.273, 2.527, 14.856], [5.124, 5.446, 18.095]]}, "structure_after_r2SCAN": {"cell_angstrom": [10.5, 10.5, 29.0], "elements": "O O Si O O O O O O Si Si Si Si O O Si O Si O O O Si Si O O Si O O Si O O O O Si O Si Si O O Si O O O O O O O O Si O O O Si O O O O Si Si Si Si O Si Si O O O O O Si O O Hf O O Hf O Hf Hf O O O Hf Hf O O Hf O Hf O Hf O O O Hf O Hf O O O O O Hf O O O O O O O O O O O O O O O O Hf O O Hf Hf O O O Hf O O Hf Hf O O O Hf O O Hf Hf O Hf Hf Hf O La O O O Dy Dy O Dy O Dy O La Dy O O O O Dy O", "tags": "11001001010010001110111011101010100111100110100101100101011000010011101021212121212121112222221211111221222211121111211111121122221122221221212211111111111111111111", "positions_angstrom": [[1.017, 2.368, 10.362], [4.428, 8.657, 9.777], [0.344, 5.976, 6.109], [9.718, 9.804, 5.298], [4.572, 2.63, 10.505], [4.152, 6.838, 7.796], [7.251, 0.693, 5.182], [10.213, 4.672, 10.191], [0.529, 8.757, 7.416], [5.976, 0.041, 12.965], [0.458, 9.596, 8.788], [3.5, 6.407, 6.369], [7.699, 5.07, 13.138], [6.832, 5.11, 6.659], [0.654, 3.058, 7.841], [5.507, 4.121, 6.528], [7.02, 10.382, 9.685], [6.536, 7.16, 14.842], [7.952, 5.637, 9.049], [6.113, 8.684, 7.802], [2.952, 2.102, 8.555], [3.982, 3.278, 9.112], [8.864, 5.461, 10.39], [4.323, 5.068, 5.912], [4.924, 7.289, 15.136], [9.749, 8.486, 10.544], [4.469, 3.778, 12.96], [5.189, 3.599, 8.036], [1.355, 2.041, 8.831], [5.562, 2.706, 5.656], [3.674, 7.28, 11.8], [8.28, 10.356, 7.385], [7.301, 0.581, 12.25], [6.818, 10.139, 8.068], [4.544, 0.043, 5.266], [4.116, 2.502, 12.041], [2.14, 0.346, 12.539], [5.415, 9.208, 12.273], [9.377, 9.231, 9.171], [5.759, 1.071, 5.819], [3.595, 9.379, 7.416], [9.531, 6.942, 10.842], [7.802, 5.005, 11.524], [9.48, 6.137, 7.039], [3.049, 9.934, 11.558], [8.721, 3.647, 7.389], [3.735, 7.748, 5.407], [0.92, 8.688, 10.142], [0.486, 8.895, 5.782], [9.13, 1.31, 10.578], [7.286, 6.423, 16.046], [1.92, 6.02, 6.587], [4.563, 8.34, 8.22], [0.759, 7.673, 16.067], [1.916, 9.595, 5.337], [3.139, 4.574, 9.525], [0.292, 7.362, 5.213], [4.123, 8.738, 11.365], [8.077, 0.135, 10.905], [8.717, 0.44, 5.914], [3.476, 9.358, 5.788], [0.119, 4.393, 5.63], [10.071, 3.192, 6.625], [10.432, 1.797, 11.448], [9.642, 1.796, 5.912], [0.574, 0.648, 8.412], [6.1, 0.227, 14.574], [0.629, 0.389, 11.96], [8.848, 9.317, 11.57], [8.234, 5.179, 7.526], [6.482, 6.154, 13.503], [5.866, 0.78, 7.415], [7.516, 5.718, 21.972], [7.647, 3.114, 19.617], [5.768, 6.831, 21.681], [7.411, 6.826, 17.998], [7.515, 4.344, 23.444], [5.866, 4.217, 19.39], [2.269, 3.054, 23.072], [7.357, 1.844, 16.129], [4.018, 4.345, 23.443], [7.491, 0.317, 19.811], [9.268, 8.304, 23.068], [10.947, 1.655, 18.198], [2.27, 9.559, 21.486], [5.55, 7.878, 18.129], [9.293, 4.321, 19.308], [0.897, 1.82, 16.203], [4.016, 5.718, 21.97], [4.017, 9.594, 23.444], [11.018, 0.471, 21.968], [11.017, 4.347, 23.445], [4.018, 1.904, 23.499], [7.518, 7.154, 23.497], [0.707, 6.804, 17.867], [2.269, 4.308, 21.488], [2.303, 3.579, 16.165], [11.029, 0.258, 19.83], [2.512, 2.677, 18.167], [10.764, 8.312, 19.115], [2.614, 7.691, 18.362], [9.266, 4.309, 21.49], [9.268, 3.054, 23.072], [0.654, 4.304, 15.343], [11.018, 1.906, 23.496], [4.017, 7.153, 23.495], [5.768, 1.582, 21.682], [11.018, 7.157, 23.496], [10.961, 3.064, 19.661], [11.116, 5.59, 19.821], [6.17, 0.029, 17.601], [9.266, 9.558, 21.484], [9.323, 2.982, 17.743], [8.327, 8.672, 17.376], [9.353, 5.897, 17.945], [7.582, 8.208, 19.71], [9.267, 6.833, 21.681], [3.99, 5.095, 19.808], [7.506, 5.56, 19.795], [7.514, 1.742, 18.154], [2.034, 5.189, 17.616], [3.837, 2.256, 15.801], [7.67, 10.03, 15.865], [7.517, 0.468, 21.972], [1.983, -0.042, 17.666], [4.015, 10.293, 19.622], [11.017, 9.597, 23.438], [2.269, 8.304, 23.068], [5.767, 9.556, 21.487], [2.269, 1.585, 21.681], [9.108, 9.451, 19.258], [2.11, 9.353, 19.328], [5.768, 4.306, 21.486], [7.518, 1.904, 23.498], [7.518, 9.595, 23.443], [5.768, 8.302, 23.071], [1.868, 5.772, 12.879], [9.267, 1.585, 21.681], [4.017, 0.468, 21.972], [2.15, 4.249, 19.432], [2.267, 6.834, 21.68], [5.944, 9.391, 19.314], [11.016, 5.719, 21.972], [5.768, 3.053, 23.07], [9.258, 0.469, 17.884], [1.664, 5.838, 10.594], [10.094, 2.688, 12.712], [5.502, 2.485, 18.456], [5.02, 1.353, 12.77], [4.071, 1.096, 17.588], [4.127, 6.486, 17.094], [7.327, 3.667, 13.85], [4.03, 5.872, 13.463], [9.355, 0.115, 15.088], [0.451, 6.153, 14.378], [2.652, 1.906, 12.406], [9.422, 2.718, 14.868], [0.85, 10.035, 15.66], [7.328, 8.532, 14.598], [3.464, 5.039, 15.457], [2.128, 10.256, 14.033], [9.066, 5.595, 13.763], [5.689, 2.487, 14.66], [5.85, 5.3, 17.78]]}, "notes_on_the_results": {"known_limit": "Where our DFT code holds a lanthanide's 4f shell in the core, it uses pslibrary's PAW files with an added f projector. That projector was set by agreement with VASP, so a repeat in VASP isn't wholly independent. "}, "run_times": ["melt and quench of 2 cells with the learned potential PET-MAD, 64 runs (164 atoms): 2,496 to 7,906 s each on 4 vCPUs (AMD EPYC, Intel Xeon).", "r²SCAN relaxation in our DFT code, 128 runs (164 atoms): 144 to 1,318 s each on 16 vCPUs (AMD EPYC, Intel Xeon).", "HSE06 single point in our DFT code, 4 runs (164 atoms): 440 to 667 s each on 16 vCPUs (AMD EPYC)."]}